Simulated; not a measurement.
{"formula": "SnSe", "space_group": "Pnma", "property": "infrared spectrum", "method": {"name": "r²SCAN+rVV10, from the harmonic vibrations at Γ and the Born charges, with the response to a field in r²SCAN", "program": "dft", "known_error": "In our tests of r²SCAN on 200 measured infrared and Raman lines of 41 crystals, half of the frequencies were within 1.6% and nine in ten within 7%, soft ones worst, but no intensity was compared with a measurement."}, "notes": ["The lines are at their harmonic, transverse frequencies. Stability away from Γ wasn't calculated. Intensities are areas, averaged over directions and for a mole of the formula as it's written. A relative one has the largest as 100, and is null where symmetry forbids the line. Brackets give the direction of the field that is absorbed. Only the main shares of the kinetic energy are given.", "The values leave out spin–orbit coupling."], "caution": "The crystal's structure or ground state is in some doubt; see the notes after the results.", "values": {"infrared_active_lines": 7, "strongest_line_cm-1": 117, "its_intensity_km_per_mol": 307, "total_intensity_km_per_mol": 794, "highest_polar_longitudinal_frequency_cm-1": 190, "lines": [{"frequency_cm-1": 35, "symmetry": "Ag", "relative_intensity": null, "raman_active": true, "kinetic_energy": "Sn 69%, Se 31%"}, {"frequency_cm-1": 35, "symmetry": "B3g", "relative_intensity": null, "raman_active": true, "kinetic_energy": "Sn 63%, Se 37%"}, {"frequency_cm-1": 52, "symmetry": "Au", "relative_intensity": null, "raman_active": false, "kinetic_energy": "Sn 80%, Se 20%"}, {"frequency_cm-1": 54, "symmetry": "B2g", "relative_intensity": null, "raman_active": true, "kinetic_energy": "Sn 65%, Se 35%"}, {"frequency_cm-1": 58, "symmetry": "B1g", "relative_intensity": null, "raman_active": true, "kinetic_energy": "Sn 82%, Se 18%"}, {"frequency_cm-1": 61, "symmetry": "B3u (∥ a)", "relative_intensity": 1, "raman_active": false, "kinetic_energy": "Sn 73%, Se 27%"}, {"frequency_cm-1": 70, "symmetry": "Ag", "relative_intensity": null, "raman_active": true, "kinetic_energy": "Sn 64%, Se 36%"}, {"frequency_cm-1": 76, "symmetry": "B2g", "relative_intensity": null, "raman_active": true, "kinetic_energy": "Sn 71%, Se 29%"}, {"frequency_cm-1": 77, "symmetry": "B1u (∥ c)", "relative_intensity": 7, "raman_active": false, "kinetic_energy": "Sn 64%, Se 36%"}, {"frequency_cm-1": 117, "symmetry": "B2u (∥ b)", "relative_intensity": 100, "raman_active": false, "kinetic_energy": "Se 60%, Sn 40%", "motion": "stretches Sn–Se"}, {"frequency_cm-1": 125, "symmetry": "B3g", "relative_intensity": null, "raman_active": true, "kinetic_energy": "Se 63%, Sn 37%", "motion": "stretches Sn–Se"}, {"frequency_cm-1": 134, "symmetry": "Au", "relative_intensity": null, "raman_active": false, "kinetic_energy": "Se 80%, Sn 20%", "motion": "stretches Sn–Se"}, {"frequency_cm-1": 136, "symmetry": "B3u (∥ a)", "relative_intensity": 77, "raman_active": false, "kinetic_energy": "Se 61%, Sn 39%", "motion": "stretches Sn–Se"}, {"frequency_cm-1": 141, "symmetry": "B1g", "relative_intensity": null, "raman_active": true, "kinetic_energy": "Se 82%, Sn 18%", "motion": "stretches Sn–Se"}, {"frequency_cm-1": 144, "symmetry": "B1u (∥ c)", "relative_intensity": 46, "raman_active": false, "kinetic_energy": "Sn 50%, Se 50%", "motion": "stretches Sn–Se"}, {"frequency_cm-1": 150, "symmetry": "B1u (∥ c)", "relative_intensity": 19, "raman_active": false, "kinetic_energy": "Se 74%, Sn 26%", "motion": "stretches Sn–Se"}, {"frequency_cm-1": 151, "symmetry": "Ag", "relative_intensity": null, "raman_active": true, "kinetic_energy": "Sn 51%, Se 49%", "motion": "stretches Sn–Se"}, {"frequency_cm-1": 151, "symmetry": "Ag", "relative_intensity": null, "raman_active": true, "kinetic_energy": "Se 85%, Sn 15%", "motion": "stretches Sn–Se"}, {"frequency_cm-1": 158, "symmetry": "B3u (∥ a)", "relative_intensity": 9, "raman_active": false, "kinetic_energy": "Se 72%, Sn 28%", "motion": "stretches Sn–Se"}, {"frequency_cm-1": 160, "symmetry": "B2g", "relative_intensity": null, "raman_active": true, "kinetic_energy": "Se 72%, Sn 28%", "motion": "stretches Sn–Se"}, {"frequency_cm-1": 193, "symmetry": "B2g", "relative_intensity": null, "raman_active": true, "kinetic_energy": "Se 65%, Sn 35%", "motion": "stretches Sn–Se"}]}, "structure": {"cell": {"a": 11.528, "b": 4.121, "c": 4.577}, "sites": [["Sn", "4c", 0.1179, 0.25, 0.1162], ["Se", "4c", 0.3536, 0.25, 0.0145]], "relaxed_in": "r²SCAN+rVV10", "starting_structure": "a calculated one from the Open Quantum Materials Database"}, "ground_state": {"method": "r²SCAN+rVV10", "program": "dft", "energy_above_hull_meV_per_atom": 0, "magnetic_order": "none"}, "notes_on_the_results": {"notes": ["By symmetry, the optical modes are 4Ag + 2B1g + 4B2g + 2B3g, seen in Raman spectra alone; 3B1u + B2u + 3B3u, seen in infrared spectra alone; and 2Au, seen in neither.", "Only a few kinds of bond are examined in naming a mode's motion, so it may also stretch others. The measured lines, matched by symmetry and order, are from Sriv et al. (arXiv:2007.09362).", "The Born charges, as means over directions and each element's atoms, are 3.54 for Sn and −3.54 for Se. A line's dipole needn't follow from the mean Born charges, since their principal values run from −4.08 to −2.68 for Se.", "The remaining notes are on the crystal's structure and ground state.", "The crystal's relaxation began in space group Pmc2_1 with 8 atoms in the primitive cell, and ended within 0.03 Å of the higher symmetry of space group Pnma.", "At its size, the gap in r²SCAN+rVV10 is typically 20 to 40% too narrow, by our tests, and can be under half the real one."]}, "run_times": {"this_property": ["r²SCAN+rVV10 finite-difference Γ-point phonons with their ground state (8 atoms, 100 k-points): 56 s on 16 vCPUs (Intel Xeon).", "r²SCAN DFPT permittivity and Born charges with their ground state (8 atoms, 100 k-points, 440-point k-mesh for the density and further k-points of its own for the field's response): 76 s on 16 vCPUs (AMD EPYC).", "Together these used 35 vCPU-minutes."]}}